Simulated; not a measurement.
{"title": "Co-reactant's ligand exchange, on α-cristobalite SiO₂(101) with 4.9 single silanols per nm²: first NiCp₂ binds at O–H and loses Cp as CpH; and in this step H₂S replaces the grafted group's Cp with SH, releasing CpH", "sort": "co-reactant's ligand exchange", "process": "Steps of this sort occur in a co-reactant's half-cycle of atomic layer deposition. These molecules and this surface are one of many combinations that were calculated for comparison, and need not be a working process.", "equation": "O–Ni(C₅H₅)* + H₂S → O–Ni(SH)* + CpH", "notation": "A star marks what is bound to the surface. The atoms before a grafted atom count the surface's hydrogens that its ligands have taken, and it may be bonded to more. Cp is cyclopentadienyl.", "surface": "α-cristobalite SiO₂(101) with 4.9 single silanols per nm², carrying the product of O–H* + NiCp₂ → O–Ni(C₅H₅)* + CpH. Its Ni atom is bonded to one O of the face's own", "molecules": ["NiCp₂, bis(cyclopentadienyl)nickel", "H₂S, hydrogen sulfide", "CpH, cyclopentadiene"], "series": [{"series": "on α-cristobalite SiO₂(101) with 4.9 single silanols per nm²: first M(C₅H₅)₂ binds at O–H and loses Cp as CpH; and in this step H₂S replaces the grafted group's Cp with SH, releasing CpH", "what_changes": "the central atom M", "here": "Ni"}, {"series": "on α-cristobalite SiO₂(101) with 4.9 single silanols per nm²: first NiL₂ binds at O–H and loses L as HL; and in this step H₂S replaces the grafted group's L with SH, releasing HL", "what_changes": "the ligand L", "here": "Cp"}, {"series": "on α-cristobalite SiO₂(101) with 4.9 single silanols per nm²: first NiCp₂ binds at O–H and loses Cp as CpH; and in this step HY replaces the grafted group's Cp with Y, releasing CpH", "what_changes": "the molecule HY", "here": "H₂S"}], "method": {"slab": "The slab was cut from the bulk crystal, with two sheets of tetrahedra. Its lowest layers are held at the bulk's places, and their cut bonds are capped with H. Its top was annealed with the learned potential PET-MAD-S 1.6, and r²SCAN+rVV10 then chose among several forms. The cell has r²SCAN+rVV10's own lattice constants. For this record DFT relaxed all but the 40 held atoms of the slab's 122 (NiSi₃₂C₅H₂₀O₆₄), in a periodic cell of 12.86 by 12.86 Å at 99° (1.63 nm²) that is 25 Å high.", "dft": "Plane-wave PAW DFT in our DFT code, with a cutoff of 540 eV (around which the plane waves fade out), the Γ point alone, Gaussian smearing of 0.01 eV and a dipole correction. Each gas is one molecule in a box, at the same cutoff. Structures were converged on r²SCAN+rVV10's own forces, to 0.03 eV/Å unless a doubt says otherwise, by our optimiser, in which a learned potential only chooses the next point. Each energy is then a single point with a search for lower electronic states, magnetic ones included. The values in HSE06-D3(BJ), rev-vdW-DF2, RPBE and ωB97M-V are such single points on r²SCAN+rVV10's structures, and not those methods' own minima or saddles. RPBE has no dispersion term, so can put a state that dispersion binds, as it does a large adsorbed molecule, far too high. The values on a finer k-mesh are single points on the same structures. VASP 6.6.1 repeated r²SCAN+rVV10's single points, with its own PAW datasets and a cutoff of 600 eV.", "search": "Paths were searched with the potential PET-MAD (PET-MAD-S 1.6, learned from r²SCAN without spin), with D3(BJ) added. From 2 choices of reacting atoms it relaxed 224 poses with the bonds half made, tried to climb from 32 of them to saddles, and drove the bonds from 20 other starts, and found 35 paths, repeats included. A second learned potential made 162 further searches for saddles and relaxed 200 poses of the adsorbed gas. The path that is given began as the second potential's proposal. 6 of the lowest paths were then tried in DFT. The record gives one that runs downhill from the gas if there is one, and otherwise the lowest, preferring those without side reactions. Each saddle has a negative curvature in DFT, and was followed down on both sides. A lower path, or another reaction altogether, may exist. Any barrier between the gas and the path's start wasn't searched for in DFT.", "zero_point_terms": "They are harmonic, from the vibrations of 15 atoms at and around the reacting bonds, with all the others held. Each is for r²SCAN+rVV10's own states, and needn't suit a method whose value is between others.", "warnings": "The optimiser's points go through the program's interface for dynamics, which can warn of a trajectory's energy whenever the search jumps to an unrelated structure. A real change of electronic state at a given structure shows against its single point, and is then listed as a doubt."}, "known_errors": ["This sort of step missed our check against measurements. Against 4 measured apparent activation energies, of silanes with silica's OH and of water with Al–CH₃, with zero-point terms added, r²SCAN+rVV10 was off by 0.27 eV on average (31% of their mean size), and too low in 2. On the same structures the error was 0.26 eV (30%) in HSE06-D3(BJ), 0.28 eV (33%) in rev-vdW-DF2, 0.48 eV (56%) in RPBE. Of 5 differences over 0.3 eV between those cases, r²SCAN+rVV10 had the right sign in 3, and was off by 0.45 eV (55%) on average. One reference was measured in supercritical CO₂, and one is our slope through two measured rates. No barrier of a metal precursor, or on a nitride, was checked. As a rough test of energies, one molecule's ligand exchanges in r²SCAN+rVV10 released this share of a whole cycle's measured heat, which includes the film's condensation: 72% for Al₂O₃.", "In 97 random steps of this kind, searched with one potential, a second search with twice the tries found a path more than 0.1 eV lower, or one with no barrier, in 16, where barriers averaged 0.9 eV. Three slower ones hadn't ended, and neither search can find a mechanism that wasn't among its routes.", "On our structures, mostly of non-metals, VASP's single points repeated 133 of r²SCAN+rVV10's barriers to 0.008 eV on average (1% of their mean size), and 159 reaction energies to 0.012 eV (1%). A finer k-mesh moved such values by under 0.01 eV on average (under 1%), and by 0.17 eV at most.", "Energies are electronic ones, extrapolated to no smearing, with no zero-point, thermal or entropy terms and no spin–orbit coupling. They hold for this slab and coverage, and the slab's size wasn't varied for this case."], "doubts": ["Some of these results are doubtful; see the notes after them."], "reacting_bonds": {"site_and_mechanism": "at the grafted Ni, with the molecule's hydrogen going straight to the C₅H₅", "bonds_to_form": ["H124–C113", "Ni112–S123"], "bonds_to_break": ["S123–H124"], "bonds_free_to_break_or_stay": ["Ni112–C113", "Ni112–C114", "Ni112–C115", "Ni112–C116", "Ni112–C117"]}, "outcome": "One saddle was found on the path. The path's largest rise is from the path's end to the products apart.", "values": [{"quantity": "barrier", "definition": "The energy of the saddle less that of the adsorbed complex. The path itself starts 0.12 eV above the latter, and no barrier between those two was calculated.", "eV": {"r²SCAN+rVV10": 0.9, "HSE06-D3(BJ)": 1.38, "rev-vdW-DF2": 0.84, "RPBE": 0.81, "ωB97M-V": 1.48, "r²SCAN+rVV10 on a finer k-mesh": 0.9, "r²SCAN+rVV10 in VASP": 0.89}, "agreement": "The slab's 4 methods with dispersion span 0.64 eV, or 71% of r²SCAN+rVV10's value.", "zero_point_term_to_add_eV": {"r²SCAN+rVV10": -0.04}}, {"quantity": "saddle's energy from the gas", "definition": "The energy of the saddle less that of the reactants apart. It's negative where the saddle lies below the gas's level.", "eV": {"r²SCAN+rVV10": 0.32, "HSE06-D3(BJ)": 0.98, "rev-vdW-DF2": 0.11, "RPBE": 0.75, "ωB97M-V": 1.14, "r²SCAN+rVV10 on a finer k-mesh": 0.32, "r²SCAN+rVV10 in VASP": 0.3}, "agreement": "The slab's 4 methods with dispersion agree on the sign, and span 1.03 eV, or 322% of r²SCAN+rVV10's value. RPBE, without dispersion, has the same sign as r²SCAN+rVV10.", "zero_point_term_to_add_eV": {"r²SCAN+rVV10": 0.06}}, {"quantity": "reverse barrier", "definition": "The energy of the saddle less that of the path's end.", "eV": {"r²SCAN+rVV10": 1.04, "HSE06-D3(BJ)": 1.18, "rev-vdW-DF2": 1.06, "RPBE": 1.17, "ωB97M-V": 1.18, "r²SCAN+rVV10 on a finer k-mesh": 1.04, "r²SCAN+rVV10 in VASP": 1.03}, "agreement": "The slab's 4 methods with dispersion span 0.14 eV, or 13% of r²SCAN+rVV10's value.", "zero_point_term_to_add_eV": {"r²SCAN+rVV10": -0.13}}, {"quantity": "largest rise", "definition": "Each method's own largest rise from one state to a later one, between the reactants and the products, among the states that it calculated. In r²SCAN+rVV10 it's from the path's end to the products apart.", "eV": {"r²SCAN+rVV10": 1.26, "HSE06-D3(BJ)": 1.38, "rev-vdW-DF2": 1.68, "RPBE": 0.83, "ωB97M-V": 1.48, "r²SCAN+rVV10 on a finer k-mesh": 1.27, "r²SCAN+rVV10 in VASP": 1.3}, "agreement": "The slab's 4 methods with dispersion span 0.42 eV, or 33% of r²SCAN+rVV10's value.", "zero_point_term_to_add_eV": {"r²SCAN+rVV10": -0.11}}, {"quantity": "adsorption energy", "definition": "The energy of the adsorbed complex less that of the reactants apart. It's negative where the gas binds, before it reacts. Only places near the reacting sites were searched.", "eV": {"r²SCAN+rVV10": -0.58, "HSE06-D3(BJ)": -0.39, "rev-vdW-DF2": -0.73, "RPBE": -0.06, "ωB97M-V": -0.34, "r²SCAN+rVV10 on a finer k-mesh": -0.58, "r²SCAN+rVV10 in VASP": -0.59}, "agreement": "The slab's 4 methods with dispersion agree on the sign, and span 0.39 eV, or 67% of r²SCAN+rVV10's value. RPBE, without dispersion, has the same sign as r²SCAN+rVV10.", "zero_point_term_to_add_eV": {"r²SCAN+rVV10": 0.09}}, {"quantity": "reaction energy", "definition": "The energy of the products apart less that of the reactants apart. It's negative where the step releases energy. The surface after was relaxed from this path's end, and may not be in its lowest form.", "eV": {"r²SCAN+rVV10": 0.55, "HSE06-D3(BJ)": 0.44, "rev-vdW-DF2": 0.73, "RPBE": 0.4, "ωB97M-V": 0.51, "r²SCAN+rVV10 on a finer k-mesh": 0.55, "r²SCAN+rVV10 in VASP": 0.57}, "agreement": "The slab's 4 methods with dispersion agree on the sign, and span 0.29 eV, or 53% of r²SCAN+rVV10's value. RPBE, without dispersion, has the same sign as r²SCAN+rVV10.", "zero_point_term_to_add_eV": {"r²SCAN+rVV10": 0.08}}, {"quantity": "reaction energy to the lowest product found", "definition": "The same equation's energy, to the lowest product of a separate search over sites and conformers, which a learned potential proposed and DFT relaxed. No path to that product was calculated. This case's series take this value. Its route or site, before it relaxed: at the grafted Ni, with the molecule's hydrogen going straight to the C₅H₅. In it Ni112 is bonded to O104, O97 and S123; S123 is bonded to H125 and Ni112.", "eV": {"r²SCAN+rVV10": 0.39, "HSE06-D3(BJ)": 0.27, "rev-vdW-DF2": 0.59, "RPBE": 0.31, "ωB97M-V": 0.34, "r²SCAN+rVV10 on a finer k-mesh": 0.39, "r²SCAN+rVV10 in VASP": 0.41}, "agreement": "The slab's 4 methods with dispersion agree on the sign, and span 0.32 eV, or 82% of r²SCAN+rVV10's value. RPBE, without dispersion, has the same sign as r²SCAN+rVV10."}, {"quantity": "reaction energy before anything leaves", "definition": "The energy of the path's end less that of the reactants apart.", "eV": {"r²SCAN+rVV10": -0.72, "HSE06-D3(BJ)": -0.2, "rev-vdW-DF2": -0.95, "RPBE": -0.42, "ωB97M-V": -0.05, "r²SCAN+rVV10 on a finer k-mesh": -0.72, "r²SCAN+rVV10 in VASP": -0.73}, "agreement": "The slab's 4 methods with dispersion agree on the sign, and span 0.90 eV, or 125% of r²SCAN+rVV10's value. RPBE, without dispersion, has the same sign as r²SCAN+rVV10.", "zero_point_term_to_add_eV": {"r²SCAN+rVV10": 0.19}}, {"quantity": "desorption energy of what leaves", "definition": "The energy of the products apart less that of the path's end. It includes the surface's relaxation afterwards, and no barrier to it was searched for.", "eV": {"r²SCAN+rVV10": 1.26, "HSE06-D3(BJ)": 0.65, "rev-vdW-DF2": 1.68, "RPBE": 0.83, "ωB97M-V": 0.56, "r²SCAN+rVV10 on a finer k-mesh": 1.27, "r²SCAN+rVV10 in VASP": 1.3}, "agreement": "The slab's 4 methods with dispersion agree on the sign, and span 1.12 eV, or 89% of r²SCAN+rVV10's value. RPBE, without dispersion, has the same sign as r²SCAN+rVV10.", "zero_point_term_to_add_eV": {"r²SCAN+rVV10": -0.11}}], "rate_constants": {"about": "log₁₀ of rates in s⁻¹ over one saddle at one site, by harmonic transition-state theory. Each takes its method's energies, and r²SCAN+rVV10's quantum vibrations of the atoms that the zero-point terms cover, with those under 50 cm⁻¹ raised to that. The spread is that of the methods with dispersion. It isn't the whole error, since tunnelling, other paths, anharmonic motion and the other atoms' entropy are left out. None is given where a barrier is too low for the theory, or from a molecule that the method binds by under 3kT. They haven't been checked against measurements, and aren't rates of growth or etching.", "tables": [{"of": "From the gas over the saddle. It's for a free site and an ideal gas at 1 Torr, and holds while adsorbed molecules mostly desorb again. None is given where they would mostly fill the site. The products lie above this saddle, so the whole step can be far slower.", "rates": [{"celsius": 100, "log10_per_second": {"r²SCAN+rVV10": -3.7, "HSE06-D3(BJ)": -12.7, "rev-vdW-DF2": -0.9, "RPBE": -9.6, "ωB97M-V": -14.7}, "spread_in_decades": 13.8}, {"celsius": 200, "log10_per_second": {"r²SCAN+rVV10": -2.7, "HSE06-D3(BJ)": -9.7, "rev-vdW-DF2": -0.4, "RPBE": -7.3, "ωB97M-V": -11.4}, "spread_in_decades": 11.0}, {"celsius": 300, "log10_per_second": {"r²SCAN+rVV10": -2.0, "HSE06-D3(BJ)": -7.8, "rev-vdW-DF2": -0.1, "RPBE": -5.8, "ωB97M-V": -9.2}, "spread_in_decades": 9.1}, {"celsius": 400, "log10_per_second": {"r²SCAN+rVV10": -1.5, "HSE06-D3(BJ)": -6.4, "rev-vdW-DF2": 0.1, "RPBE": -4.7, "ωB97M-V": -7.6}, "spread_in_decades": 7.7}]}, {"of": "From the adsorbed complex over the saddle. The molecule can desorb instead, so this doesn't rank gases by how readily they react. The products lie above this saddle, so the whole step can be far slower.", "rates": [{"celsius": 100, "log10_per_second": {"r²SCAN+rVV10": 0.9, "HSE06-D3(BJ)": -5.5, "rev-vdW-DF2": 1.8, "RPBE": null, "ωB97M-V": -6.9}, "spread_in_decades": 8.7}, {"celsius": 200, "log10_per_second": {"r²SCAN+rVV10": 3.4, "HSE06-D3(BJ)": -1.7, "rev-vdW-DF2": 4.0, "RPBE": null, "ωB97M-V": -2.8}, "spread_in_decades": 6.8}, {"celsius": 300, "log10_per_second": {"r²SCAN+rVV10": 5.0, "HSE06-D3(BJ)": 0.8, "rev-vdW-DF2": 5.5, "RPBE": null, "ωB97M-V": -0.1}, "spread_in_decades": 5.6}, {"celsius": 400, "log10_per_second": {"r²SCAN+rVV10": 6.1, "HSE06-D3(BJ)": 2.5, "rev-vdW-DF2": 6.6, "RPBE": null, "ωB97M-V": 1.8}, "spread_in_decades": 4.8}]}, {"of": "Backwards from the path's end over the saddle. The molecule can desorb instead, so this doesn't rank gases by how readily they react.", "rates": [{"celsius": 100, "log10_per_second": {"r²SCAN+rVV10": 0.6, "HSE06-D3(BJ)": -1.4, "rev-vdW-DF2": 0.3, "RPBE": -1.3, "ωB97M-V": -1.4}, "spread_in_decades": 2.0}, {"celsius": 200, "log10_per_second": {"r²SCAN+rVV10": 3.2, "HSE06-D3(BJ)": 1.7, "rev-vdW-DF2": 3.0, "RPBE": 1.8, "ωB97M-V": 1.6}, "spread_in_decades": 1.6}, {"celsius": 300, "log10_per_second": {"r²SCAN+rVV10": 5.0, "HSE06-D3(BJ)": 3.7, "rev-vdW-DF2": 4.8, "RPBE": 3.8, "ωB97M-V": 3.7}, "spread_in_decades": 1.3}, {"celsius": 400, "log10_per_second": {"r²SCAN+rVV10": 6.2, "HSE06-D3(BJ)": 5.1, "rev-vdW-DF2": 6.0, "RPBE": 5.2, "ωB97M-V": 5.1}, "spread_in_decades": 1.1}]}]}, "notes": ["In HSE06-D3(BJ) the atoms' moments differ much from r²SCAN+rVV10's in the adsorbed complex."], "states": {"about": "All of these are r²SCAN+rVV10's, unless a key names another method. An atom's number is its place in the cell, and a bonded neighbour is any atom within about 1.3 times the sum of the covalent radii, which at a saddle can be a mere contact. Energies count from the surface before the step, with any arriving gas far away. An imaginary wavenumber is from DFT's curvature along a direction that the optimiser's model gave, so its size is a lower limit. Stiff vibrations are the harmonic ones above 1300 cm⁻¹, of the atoms around the reacting bonds alone. Atoms' moments are Hirshfeld's. A slab's gap and edges are those of the whole thin slab at its k-points, surface states and underside included, so they aren't the material's own. Where a molecule has no bound empty level, its LUMO is a state of its box. The dipole is the whole cell's, and is positive where its positive end is on top.", "in_order": [{"state": "the surface before the step", "is": "a minimum", "lengths_Å": {"Ni112–C113": 2.09, "Ni112–C114": 2.11, "Ni112–C115": 2.13, "Ni112–C116": 2.12, "Ni112–C117": 2.1}, "bonded_neighbours_Å": {"Ni112": "O104 1.81, C113 2.09, C117 2.10, C114 2.11, C116 2.12, C115 2.13", "C113": "H118 1.08, C117 1.42, C114 1.43, Ni112 2.09", "C114": "H119 1.08, C115 1.42, C113 1.43, Ni112 2.11", "C115": "H120 1.08, C116 1.42, C114 1.42, Ni112 2.13", "C116": "H121 1.08, C115 1.42, C117 1.42, Ni112 2.12", "C117": "H122 1.08, C113 1.42, C116 1.42, Ni112 2.10"}, "bader_charges_e": {"Ni112": 0.93, "C113": -0.13, "C114": -0.12, "C115": -0.1, "C116": -0.11, "C117": -0.12}, "moments_muB": {"cell": 2.0, "Ni112": 1.4, "O104": 0.12}, "gap_eV": {"r²SCAN+rVV10": 1.99, "HSE06-D3(BJ)": 3.66}, "band_edges_from_the_vacuum_eV": {"r²SCAN+rVV10": {"highest_filled": -5.7, "lowest_empty": -3.71}, "HSE06-D3(BJ)": {"highest_filled": -6.42, "lowest_empty": -2.75}}, "dipole_e_Å": 0.32}, {"state": "the arriving gas", "is": "a molecule of H₂S", "lengths_Å": {"S123–H124": 1.34}, "stiff_vibrations_per_cm": [2703, 2716], "bonded_neighbours_Å": {"S123": "H125 1.34, H124 1.34", "H124": "S123 1.34"}, "bader_charges_e": {"S123": 0.05, "H124": -0.03}, "homo_lumo_gap_eV": {"r²SCAN+rVV10": 6.17, "HSE06-D3(BJ)": 6.44}}, {"state": "the adsorbed complex", "is": "a minimum off the path, the lowest that was found with the gas whole, which may lie at another site", "energy_eV": -0.58, "lengths_Å": {"S123–H124": 1.36, "S123–Ni112": 2.23, "H124–O97": 1.97}, "bonded_neighbours_Å": {"O97": "H108 0.97, Si73 1.63", "Ni112": "O104 1.87, C113 2.08, C115 2.12, C116 2.13, C117 2.15, C114 2.15, S123 2.23", "S123": "H125 1.35, H124 1.36, Ni112 2.23", "H124": "S123 1.36"}, "bader_charges_e": {"O97": -1.45, "Ni112": 0.83, "S123": -0.01, "H124": 0.12, "sum over the atoms from the gas": 0.15}, "gap_eV": {"r²SCAN+rVV10": 1.55, "HSE06-D3(BJ)": 2.75}, "dipole_e_Å": 0.32}, {"state": "the path's start", "is": "a minimum", "energy_eV": -0.46, "lengths_Å": {"H124–C113": 3.9, "Ni112–S123": 2.21, "S123–H124": 1.35, "Ni112–C113": 2.08, "Ni112–C114": 2.14, "Ni112–C115": 2.13, "Ni112–C116": 2.09, "Ni112–C117": 2.15}}, {"state": "the saddle", "is": "a saddle", "energy_eV": 0.32, "lengths_Å": {"H124–C113": 1.66, "Ni112–S123": 2.18, "S123–H124": 2.7, "Ni112–C113": 2.04, "Ni112–C114": 2.03, "Ni112–C115": 2.16, "Ni112–C116": 2.2, "Ni112–C117": 2.12}, "angles_deg": {"S123–H124–C113": 114, "Ni112–C113–H124": 46, "H124–S123–Ni112": 33, "C113–Ni112–S123": 123, "C114–Ni112–S123": 96, "C115–Ni112–S123": 107, "C116–Ni112–S123": 142, "C117–Ni112–S123": 162}, "imaginary_wavenumber_per_cm": 678, "bonded_neighbours_Å": {"Ni112": "H124 1.48, O104 1.84, C114 2.03, C113 2.04, C117 2.12, C115 2.16, C116 2.20, S123 2.18", "C113": "H118 1.08, C117 1.44, C114 1.45, Ni112 2.04", "C114": "H119 1.08, C115 1.42, C113 1.45, Ni112 2.03", "C115": "H120 1.08, C116 1.41, C114 1.42, Ni112 2.16", "C116": "H121 1.08, C115 1.41, C117 1.42, Ni112 2.20", "C117": "H122 1.08, C116 1.42, C113 1.44, Ni112 2.12", "S123": "H125 1.35, Ni112 2.18", "H124": "Ni112 1.48"}, "bader_charges_e": {"Ni112": 0.85, "C113": -0.08, "C114": -0.11, "C115": -0.07, "C116": -0.05, "C117": -0.09, "S123": -0.35, "H124": 0.02}, "gap_eV": {"r²SCAN+rVV10": 1.52, "HSE06-D3(BJ)": 2.81}, "dipole_e_Å": 0.62, "other_bonds_since_the_reactants": "Ni112–H124 formed"}, {"state": "the path's end", "is": "a minimum", "energy_eV": -0.72, "lengths_Å": {"H124–C113": 1.09, "Ni112–S123": 2.13, "S123–H124": 3.86, "Ni112–C113": 2.45, "Ni112–C114": 2.04, "Ni112–C115": 1.98, "Ni112–C116": 2.06, "Ni112–C117": 2.16}, "bonded_neighbours_Å": {"Ni112": "O104 1.83, C115 1.98, C114 2.04, C116 2.06, C117 2.16, S123 2.13", "C113": "H124 1.09, H118 1.10, C117 1.50, C114 1.51", "C114": "H119 1.08, C115 1.40, C113 1.51, Ni112 2.04", "C115": "H120 1.08, C114 1.40, C116 1.45, Ni112 1.98", "C116": "H121 1.08, C117 1.39, C115 1.45, Ni112 2.06", "C117": "H122 1.08, C116 1.39, C113 1.50, Ni112 2.16", "S123": "H125 1.35, Ni112 2.13", "H124": "C113 1.09"}, "bader_charges_e": {"Ni112": 0.83, "C113": 0.04, "C114": -0.1, "C115": -0.09, "C116": -0.07, "C117": -0.09, "S123": -0.37, "H124": 0.05}, "gap_eV": {"r²SCAN+rVV10": 2.15, "HSE06-D3(BJ)": 3.41}, "dipole_e_Å": 0.64}, {"state": "the surface after the step", "is": "a minimum", "lengths_Å": {"Ni112–S123": 2.14}, "stiff_vibrations_per_cm": [2642], "bonded_neighbours_Å": {"Ni112": "O104 1.81, O98 2.07, S123 2.14", "S123": "H125 1.35, Ni112 2.14"}, "bader_charges_e": {"Ni112": 1.06, "S123": -0.35}, "moments_muB": {"cell": 2.0, "Ni112": 1.59, "S123": 0.21, "O104": 0.12}, "gap_eV": {"r²SCAN+rVV10": 2.05, "HSE06-D3(BJ)": 3.6}, "band_edges_from_the_vacuum_eV": {"r²SCAN+rVV10": {"highest_filled": -7.06, "lowest_empty": -5.01}, "HSE06-D3(BJ)": {"highest_filled": -7.7, "lowest_empty": -4.1}}, "dipole_e_Å": -0.2, "other_bonds_since_the_reactants": "O98–Ni112 formed"}, {"state": "the leaving gas", "is": "a molecule of C₅H₆", "lengths_Å": {"H124–C113": 1.1}, "bonded_neighbours_Å": {"C113": "H118 1.10, H124 1.10, C114 1.50, C117 1.50", "C114": "H119 1.08, C115 1.35, C113 1.50", "C115": "H120 1.08, C114 1.35, C116 1.46", "C116": "H121 1.08, C117 1.35, C115 1.46", "C117": "H122 1.08, C116 1.35, C113 1.50", "H124": "C113 1.10"}, "bader_charges_e": {"C113": 0.02, "C114": -0.05, "C115": -0.04, "C116": -0.04, "C117": -0.05, "H124": 0.03}, "homo_lumo_gap_eV": {"r²SCAN+rVV10": 4.15, "HSE06-D3(BJ)": 5.0}}]}, "structures": {"about": "Positions in Å of the reacting groups and the atoms that hold them, with the vacuum along +z. The slab is periodic in its plane, so two bonded atoms may be printed a cell apart. The minima and saddles are r²SCAN+rVV10's.", "the path's start": "O104 4.91 11.18 14.00; Ni112 5.36 11.25 15.80; C113 6.39 11.22 17.61; C114 5.97 12.58 17.36; C115 6.56 12.98 16.15; C116 7.36 11.88 15.67; C117 7.31 10.82 16.60; H118 6.08 10.63 18.45; H119 5.30 13.16 17.98; H120 6.42 13.92 15.64; H121 7.89 11.87 14.73; H122 7.81 9.87 16.51; S123 3.54 10.14 16.36; H124 3.79 8.95 15.77; H125 2.72 10.52 15.35", "the saddle": "O104 4.99 11.27 14.10; Ni112 5.39 11.97 15.75; C113 6.51 11.24 17.30; C114 6.23 12.66 17.46; C115 6.88 13.38 16.42; C116 7.53 12.44 15.59; C117 7.30 11.14 16.11; H118 6.37 10.48 18.05; H119 5.62 13.09 18.24; H120 6.84 14.44 16.27; H121 8.05 12.66 14.67; H122 7.64 10.22 15.65; S123 3.44 12.91 16.04; H124 5.05 10.82 16.63; H125 2.78 12.00 15.30", "the path's end": "O104 4.98 11.33 14.14; Ni112 5.38 12.20 15.69; C113 6.63 11.13 17.50; C114 6.03 12.51 17.60; C115 6.65 13.36 16.67; C116 7.40 12.55 15.75; C117 7.25 11.22 16.13; H118 7.39 10.94 18.28; H119 5.37 12.82 18.39; H120 6.53 14.44 16.62; H121 7.92 12.90 14.87; H122 7.62 10.37 15.57; S123 3.38 12.84 16.08; H124 5.89 10.33 17.59; H125 2.80 12.03 15.18"}, "notes_on_the_results": {"doubts": ["The total spin changes between the reactants apart and the path's start. The crossing between the spin states wasn't calculated, and may lie higher or slow the step.", "The total spin changes between the path's end and the products apart. The crossing between the spin states wasn't calculated, and may lie higher or slow the step.", "The total spin changes between the reactants apart and the adsorbed complex. The crossing between the spin states wasn't calculated, and may lie higher or slow the step."]}, "run_times": ["search for the lowest product with the learned potential PET-MAD and D3(BJ), 2 runs (125 to 133 atoms): 432 to 596 s each on 16 vCPUs (AMD EPYC, Intel Xeon).", "first guesses at the step's saddles with the learned potential PET-MAD and D3(BJ), 2 runs (125 to 133 atoms): 411 to 535 s each on 16 vCPUs (AMD EPYC).", "relaxations with a learned potential, and not DFT, 3 runs (114 to 125 atoms): 31 to 71 s each on one shared H100.", "checks of the proposed structures with the learned potential PET-MAD and D3(BJ), 3 runs (125 to 133 atoms): 55 to 455 s each on 8 vCPUs (AMD EPYC, Intel Xeon).", "r²SCAN+rVV10 relaxation in our DFT code, with the learned potential PET-MAD choosing the steps, 17 runs (112 to 125 atoms): 32 to 713 s each on 16 vCPUs (AMD EPYC, Intel Xeon).", "r²SCAN+rVV10 single point in our DFT code, with a search for lower electronic states, 22 runs (112 to 125 atoms): 43 to 629 s each on 16 vCPUs (AMD EPYC, AMD EPYC 9755, Intel Xeon, Intel Xeon Platinum 8375C, Intel Xeon Platinum 8488C).", "r²SCAN+rVV10 relaxation of a molecule in our DFT code, with the learned potential PET-MAD choosing the steps (21 atoms): 54 s on 16 vCPUs (AMD EPYC).", "r²SCAN+rVV10 single point of a molecule in our DFT code, with a search for lower electronic states (21 atoms): 27 s on 16 vCPUs (AMD EPYC).", "search for the step's paths with the learned potential PET-MAD and D3(BJ) (125 atoms): 8,053 s on 16 vCPUs (AMD EPYC).", "searches for saddles and their ends with a learned potential, and not DFT, 3 runs (125 atoms): 25 to 103 s each on one shared H100.", "r²SCAN+rVV10 relaxation of a molecule in our DFT code, with the learned potential PET-MAD choosing the steps, 3 runs (3 to 11 atoms): 14 to 32 s each on 8 vCPUs (AMD EPYC, Intel Xeon).", "r²SCAN+rVV10 single point of a molecule in our DFT code, with a search for lower electronic states, 5 runs (3 to 11 atoms): 20 to 57 s each on 8 vCPUs (AMD EPYC, AMD EPYC 9755, Intel Xeon).", "r²SCAN+rVV10 search for saddles and their ends in our DFT code, with the learned potential PET-MAD choosing the steps (125 atoms): 3,861 s on 16 vCPUs (AMD EPYC).", "rev-vdW-DF2 single point in our DFT code, with a search for lower electronic states, 2 runs (114 to 122 atoms): 65 to 149 s each on 16 vCPUs (AMD EPYC, Intel Xeon).", "RPBE single point in our DFT code, with a search for lower electronic states, 2 runs (114 to 122 atoms): 60 to 72 s each on 16 vCPUs (AMD EPYC, AMD EPYC 9755).", "HSE06-D3(BJ) single point in our DFT code, with a search for lower electronic states (114 atoms): 23 s on one H100.", "ωB97M-V single point in our DFT code, with a search for lower electronic states (114 atoms): 62 s on one H100.", "rev-vdW-DF2 single point of a molecule in our DFT code, with a search for lower electronic states, 2 runs (3 to 11 atoms): 12 to 22 s each on 8 vCPUs (AMD EPYC).", "RPBE single point of a molecule in our DFT code, with a search for lower electronic states, 2 runs (3 to 11 atoms): 6 to 12 s each on 8 vCPUs (AMD EPYC).", "HSE06-D3(BJ) single point of a molecule in our DFT code, with a search for lower electronic states, 2 runs (3 to 11 atoms): 11 to 30 s each on 8 vCPUs (AMD EPYC).", "ωB97M-V single point of a molecule in our DFT code, with a search for lower electronic states, 2 runs (3 to 11 atoms): 30 to 71 s each on 8 vCPUs (AMD EPYC).", "HSE06-D3(BJ) single point in our DFT code, with a search for lower electronic states (122 atoms): 381 s on 16 vCPUs (AMD EPYC 9755).", "ωB97M-V single point in our DFT code, with a search for lower electronic states (122 atoms): 1,248 s on 16 vCPUs (AMD EPYC).", "rev-vdW-DF2 single points on 4 structures in our DFT code, with a search for lower electronic states (125 atoms): 492 s on 16 vCPUs (AMD EPYC 9755).", "RPBE single points on 4 structures in our DFT code, with a search for lower electronic states (125 atoms): 360 s on 16 vCPUs (AMD EPYC 9755).", "HSE06-D3(BJ) single points on 4 structures in our DFT code, with a search for lower electronic states (125 atoms): 113 s on one H100.", "ωB97M-V single points on 4 structures in our DFT code, with a search for lower electronic states (125 atoms): 208 s on one H100.", "r²SCAN+rVV10 single points on 4 structures in our DFT code, with a search for lower electronic states (125 atoms): 1,670 s on 16 vCPUs (Intel Xeon).", "r²SCAN+rVV10 force constants by finite differences in our DFT code, 5 runs (114 to 125 atoms): 813 to 2,488 s each on 16 vCPUs (AMD EPYC, Intel Xeon).", "r²SCAN+rVV10 force constants by finite differences in our DFT code, 2 runs (3 to 11 atoms): 31 to 264 s each on 8 vCPUs (AMD EPYC)."]}